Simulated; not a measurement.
{"formula": "MoF5", "space_group": "C2/m", "property": "relaxed structure and ground state", "method": {"name": "LDA", "program": "dft", "in_general": "The crystal is relaxed with density functional theory in a plane-wave PAW code, using LDA, the local density approximation, with spin. DFT starts from a learned potential's guess (PET-MAD or PET-OMat) where that lies near the starting structure, and from the starting structure too where the guess goes far. A few collinear magnetic orders are tried wherever a moment survives, and the relaxation keeps the starting symmetry unless such an order lowers it. All this is at 0 K, for perfectly ordered crystals, without zero-point energy, spin–orbit coupling, a Hubbard U or long-range dispersion forces.", "caveats": ["The ground state's runs didn't search the filling of the open d or f shell, so a state of lower energy, perhaps with a gap, may have been missed.", "Its PAW files were made for PBE, and in tests two programs' LDA formation energies typically differed by 0.01 eV per atom, and by 0.02 in oxides."]}, "caution": "Some of these results are doubtful; see the notes after them.", "values": {"volume_Å3_per_atom": 12.75, "density_g_per_cm3": 4.14, "formation_energy_eV_per_atom": -2.64, "band_gap_eV": 0.0, "magnetic_order": "ferrimagnetic", "net_spin_moment_μB_per_formula_unit": 0.01, "largest_atomic_spin_moment_μB": 0.36}, "structure": {"cell": {"a": 9.197, "b": 13.838, "c": 4.861, "beta": 98.34}, "sites": [["Mo", "4g", 0, 0.2058, 0], ["Mo", "4i", 0.261, 0, 0.746], ["F", "4i", 0.1288, 0, 0.4307], ["F", "4i", 0.343, 0, 0.1075], ["F", "8j", 0.1117, 0.187, 0.3335], ["F", "8j", 0.119, 0.2977, 0.8798], ["F", "8j", 0.1286, 0.1024, 0.8697], ["F", "8j", 0.1216, 0.4059, 0.3643]], "relaxed_in": "LDA", "starting_structure": "a calculated one from the Materials Project", "before_relaxation": {"space_group": "C2/m", "cell": {"a": 9.505, "b": 14.109, "c": 5.052, "beta": 96.62}, "sites": [["Mo", "4g", 0, 0.2069, 0], ["Mo", "4i", 0.2596, 0, 0.7422], ["F", "4i", 0.1328, 0, 0.4434], ["F", "4i", 0.3372, 0, 0.0886], ["F", "8j", 0.1055, 0.1878, 0.3192], ["F", "8j", 0.1186, 0.2966, 0.8807], ["F", "8j", 0.1272, 0.1024, 0.8696], ["F", "8j", 0.1272, 0.4053, 0.3667]]}}, "notes_on_the_results": {"notes": ["Relaxed MoF₅: space group C2/m, 24 atoms in the primitive cell, 12.75 Å³ per atom, 4.14 g/cm³", "Neighbours: Mo1 and Mo2 have 6 F at 1.81 to 2.02 Å [MoF₆ octahedron, uneven bonds, angles 84 to 96°]. F1, F2, F3, F4 and F6 have 1 Mo at 1.81 to 1.83 Å. F5 has 2 Mo at 2.02 Å (179° apart).", "The strongest bonds, judged by their lengths, form separate Mo₄F₂₀ groups, and the shortest contact between those is F–F at 2.56 Å.", "Formation energy: −2.640 eV per atom, from bcc Mo (space group Im-3m) and F₂ molecules.", "Magnetism: ferrimagnetic, with a net moment of 0.01 μB per formula unit (μ₀M = 0.001 T). Spins are opposed in all of the Mo1–Mo2 pairs at 4.03 Å and in all at 4.71 Å. The pairs that F bridges at over 140° are Mo–F–Mo at 4.03 Å (179°), all opposed. The moments within atomic spheres, whose radii are about 0.4 of each atom's shortest bond and so grow with it, are Mo1 0.36, Mo2 −0.35, F4 0.05, F6 −0.05 μB.", "No state is clearly lower than this one, of those found from 23 collinear starts. On the structure relaxed from parallel spins, rougher runs with fewer k-points give the states these energies in meV per Mo, by the share of pairs that are opposed: all of Mo1–Mo2 at 4.03 Å, none at 4.71 Å and none of Mo1–Mo1 at 4.86 Å, −0.7; all of Mo1–Mo2 at 4.03 Å, none at 4.71 Å and all of Mo1–Mo1 at 4.86 Å, −0.3; all of Mo1–Mo2 at 4.03 Å, half at 4.71 Å and none of Mo1–Mo1 at 4.86 Å, 0.0; this order (all of Mo1–Mo2 at 4.03 Å, all at 4.71 Å and none of Mo1–Mo1 at 4.86 Å), 0. With each relaxed and with the full k-points, the lowest of them lies 0.8 meV per Mo below this state, which is too little to count. Some spins of a parallel start turned over by themselves, so there is no relaxed parallel state to compare with. The list leaves out further states, from +0.5 up.", "Band gap (LDA): none, or under 0.05 eV, as the valence and conduction bands touch or nearly do. The density of states at the Fermi level, averaged over about 0.1 eV, is 0.73 per eV per atom. Its spin polarisation is 7%, in favour of the spin of the negative moments. It is on the verge of being a half-metal, and isn't counted as one: the spin of the positive moments has a gap of 0.08 eV, with the Fermi level within 0.05 eV of its lower edge. But its molecules are separate and have unpaired electrons, so the run could miss a gap that needs those to stay on their own molecules, or the molecules to distort or pair up."], "on_the_method": {"caveats": ["The density of states at the Fermi level, averaged over about 0.1 eV, is 0.73 per eV per atom. Its spin polarisation is 7%, in favour of the spin of the negative moments. It is on the verge of being a half-metal, and isn't counted as one: the spin of the positive moments has a gap of 0.08 eV, with the Fermi level within 0.05 eV of its lower edge. But its molecules are separate and have unpaired electrons, so the run could miss a gap that needs those to stay on their own molecules, or the molecules to distort or pair up."]}}, "run_times": {"this_calculation": ["LDA single point, 2 runs (24 atoms): 9 s (72 k-points, light settings) and 13 s (36 k-points, spin-polarised) on 4 vCPUs (AMD EPYC).", "LDA single point, 26 runs (spin-polarised, light settings): from 5 s (24 atoms, 72 k-points) to 42 s (48 atoms, 36 k-points) on 16 vCPUs, summing to 5.6 min.", "LDA relaxation (24 atoms, 128 k-points, spin-polarised, 10 steps): 3.6 min on 16 vCPUs (AMD EPYC).", "LDA relaxation, 3 runs (48 atoms, spin-polarised): from 5.6 min (64 k-points, 5 steps) to 7.4 min (64 k-points, 6 steps) on 32 vCPUs (AMD EPYC), summing to 19 min.", "LDA relaxation, 10 runs (spin-polarised): from 41 s (24 atoms, 360 k-points, 2 steps) to 83 s (48 atoms, 180 k-points, 2 steps) on 16 vCPUs, summing to 10 min.", "LDA relaxation, with its SCF unconverged, 3 runs (48 atoms, spin-polarised): from 90 s (63 k-points) to 2.7 min (64 k-points) on 16 vCPUs (AMD EPYC), summing to 6.2 min.", "LDA single point with band energies, 2 runs (24 atoms, 360 k-points, spin-polarised): 18 s (bands at 15 k-points) and 29 s (bands at 228 k-points) on 16 vCPUs (AMD EPYC).", "Together these used 17 vCPU-hours."]}}